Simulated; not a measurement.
{"formula": "Li2AlO(BO3)", "space_group": "P2_1/c", "property": "effective masses", "method": {"name": "r²SCAN without spin–orbit coupling or phonons, as the bare bands' conductivity masses, averaged over each edge's carriers at 300 K", "program": "The DFT code and BoltzTraP2 26.3.1", "known_error": "We have no test on bands as narrow as its holes', whose masses depend strongly on the functional, and whose real carriers often hop as small polarons, while in our tests the electrons' masses of 12 semiconductors were 8% off HSE06's."}, "notes": ["A carrier's mass is the harmonic mean over directions.", "The distance to the next band is the least at one k-point, among the states within 0.1 eV of the edge.", "Values are capped at 50 mₑ. A heavier mass is only rough, and the interpolation's noise can make it far too light.", "Coordinates of k are in the reciprocal axes of the conventional cell.", "The remaining notes are on the crystal's structure and ground state.", "The gap in r²SCAN is typically 20 to 30% too narrow, by our tests."], "structure": {"cell": {"a": 6.282, "b": 5.049, "c": 10.27, "beta": 95.79}, "sites": [["Li", "4e", 0.1061, 0.1368, 0.2882], ["Li", "4e", 0.2257, 0.1714, 0.5721], ["Al", "4e", 0.4988, 0.6489, 0.658], ["B", "4e", 0.2013, 0.6773, 0.4409], ["O", "4e", 0.0505, 0.7022, 0.8598], ["O", "4e", 0.2642, 0.087, 0.9206], ["O", "4e", 0.3026, 0.6942, 0.0495], ["O", "4e", 0.3992, 0.1441, 0.2157]], "relaxed_in": "r²SCAN", "starting_structure": "a measured one from the Crystallography Open Database"}, "values": {"electron_mass_mₑ": 0.58, "electron_masses_by_direction_mₑ": {"at 10° from [10−1]": 0.51, "along b": 0.6, "at 17° from [101]": 0.65}, "electron_density_of_states_mass_mₑ": 0.57, "effective_density_of_conduction_states_at_300_K_per_cm3": 1.1e+19, "conduction_bottom_at": "Γ", "distance_to_the_next_conduction_band_eV": 1.34, "hole_mass_mₑ": 7.8, "hole_masses_by_direction_mₑ": {"along a": 4.9, "along b": 5.6, "normal to the ab plane": "over 50"}, "hole_density_of_states_mass_mₑ": 17, "effective_density_of_valence_states_at_300_K_per_cm3": 1.7e+21, "valence_top_at": "zone-boundary point k = (0.5, 0.5, 0)", "distance_to_the_next_valence_band_eV": 0.0}, "ground_state": {"method": "r²SCAN", "program": "dft", "energy_above_hull_meV_per_atom": 13, "magnetic_order": "none"}, "notes_on_the_results": {"notes": ["Holes, whose edge lies at the zone-boundary point k = (0.5, 0.5, 0): 4.92 mₑ along a, 5.63 along b and 200 normal to the ab plane, with a harmonic mean of 7.77. Their density-of-states mass, with all bands and valleys, is 16.6 mₑ. Two bands meet at the edge."]}, "run_times": {"this_property": ["r²SCAN single point with band energies, 5 runs (32 atoms, 32 k-points): from 11 s (bands at 55 k-points) to 33 s (bands at 320 k-points) on 16 vCPUs (AMD EPYC), summing to 1.9 min.", "r²SCAN single point with band energies (32 atoms, 32 k-points, bands at 1 k-point): 18 s on 4 vCPUs (Intel Xeon).", "BoltzTraP2, band interpolation and Boltzmann transport (32 atoms, 7 bands, 564 irreducible k-points): 7 s on 4 vCPUs (Intel Xeon).", "Together these used 31 vCPU-minutes."]}}